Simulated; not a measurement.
{"formula": "Zr4AuC2As", "space_group": "P-6m2", "property": "plasma frequency and Fermi velocity", "method": {"name": "r²SCAN", "program": "The DFT code and BoltzTraP2 26.3.1", "known_error": "In our tests on 28 metals, its plasma frequencies missed the measured ones by 13% in the median and were mostly too high, most of all in the magnets Fe and FeSn, at 1.7 and 2.6 times the measured."}, "notes": ["BoltzTraP2 interpolated the bands from 840 irreducible k-points. The sums over the Fermi surface are at 300 K, without spin–orbit coupling. The plasma frequency is Drude's, unscreened. All electrons are taken to have one mean free path λ, which isn't calculated. Correlations that make electrons heavier are left out."], "structure": {"cell": {"a": 3.426, "c": 13.183}, "sites": [["Zr", "2g", 0, 0, 0.3563], ["Zr", "2h", "1/3", "2/3", 0.1632], ["Au", "1a", 0, 0, 0], ["C", "2i", "2/3", "1/3", 0.2601], ["As", "1d", "1/3", "2/3", 0.5]], "relaxed_in": "r²SCAN", "starting_structure": "a calculated one from the Open Quantum Materials Database"}, "values": {"plasma_frequency_eV": 3.09, "rms_fermi_velocity_1e5_m_per_s": 3.68, "resistivity_times_mean_free_path_1e-16_ohm_m2": 21.0, "lowest_plasma_frequency_eV": 1.45, "highest_plasma_frequency_eV": 3.64, "resistivity_times_mean_free_path_along_best_axis_1e-16_ohm_m2": 15.0, "resistivity_times_mean_free_path_along_worst_axis_1e-16_ohm_m2": 101}, "ground_state": {"method": "r²SCAN", "program": "dft", "energy_above_hull_meV_per_atom": 69, "magnetic_order": "none"}, "notes_on_the_results": {"notes": ["The plasma frequency is 3.64 eV in the ab plane and 1.45 along c, with a root mean square of 3.09. On their own k-mesh, these sums have 0.45 states per eV and atom at the Fermi level.", "The resistivity times λ is 15.0 × 10⁻¹⁶ Ω m² in the ab plane and 101 along c, with a harmonic mean of 21.0."]}, "run_times": {"this_property": ["r²SCAN single point with band energies, 2 runs (8 atoms, 432 k-points): 18 s (bands at 72 k-points) and 23 s (bands at 120 k-points) on 4 vCPUs (AMD EPYC).", "r²SCAN single point with band energies, 5 runs (8 atoms, 432 k-points): from 15 s (bands at 320 k-points) to 20 s (bands at 840 k-points) on 16 vCPUs (AMD EPYC), summing to 85 s.", "BoltzTraP2, band interpolation and Boltzmann transport, 4 runs (8 atoms, 6 bands): from 4 s (72 irreducible k-points) to 11 s (840 irreducible k-points) on 4 vCPUs (AMD EPYC), summing to 25 s.", "Together these used 27 vCPU-minutes."]}}